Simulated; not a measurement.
{"material": "amorphous SiO₂/largely crystalline HfO₂ with an oxide layer of 75% B and 25% Ag", "family": "dipole layers between amorphous silica and largely crystalline hafnia", "design": {"dopant": "Ag", "codopant": "B", "share": 75}, "added_cations_1e14_per_cm2": {"Ag": 1.81, "B": 5.44}, "method": "Learned potentials made this structure. NEP89 quenched the two films, and PET-MAD relaxed them, and then, with every mass set to 25 u, melted the middle of the stack at 5000 K, held it at 3200 K for 4.5 ps, cooled it to 1400 K in 9 ps and then to 100 K, and relaxed it. r²SCAN at 500 eV (PAW, Γ point, dipole correction) then relaxed it for up to 12 steps, towards 0.12 eV/Å. Atoms tagged 0 stayed where the potentials put them, and those tagged 2 moved as one body. The undoped stacks' and crystalline oxides' values were calculated beforehand in the DFT code, with the same PAW files. A threshold shift is the vacuum step of a blank, which is the same stack with a layer of HfO₂, less this stack's.", "check_against_measurements": "This method missed its check: for six elements, differences between mean shifts were 0.32 V off, where 0.25 was allowed and predicting no change gives 0.44. That supports a large change's direction, and not its size. The other quantities are unchecked. No measured shift was compared for Ag. No measured shift was compared for B.", "limits": "There is no silicon channel, gate metal or fixed charge, and the layer was put at the interface by hand. The potentials have no explicit long-range electrostatics. PET-MAD's energies favour large dipoles more than r²SCAN's do, so it probably exaggerates differences between layers. The slab's free faces can set its gap. The melt's height is fixed by an assumed volume for each oxide, which the added thickness mostly repeats.", "note": "This is one small glass. Its step scatters from glass to glass by 0.6 to 1.2 V, depending on the layer, so only the mean of many is a prediction. A state's shares are as the DFT code divides it among the atoms, and another division would give other shares.", "zero_of_the_shifts": "The blank only adds HfO₂ to HfO₂, which should shift nothing, yet its vacuum step lies 0.26 ± 0.05 V from that of the stack with no layer, for an unknown cause. So the zero of these shifts is unsure by about that much, and those from the blank were mostly more negative than the measured ones.", "threshold_shift_of_all_cells_V": {"mean": -0.613, "standard_error": 0.095, "cells": 127, "mean_from_the_stack_with_no_layer": -0.352}, "r2SCAN": {"vacuum_step_hafnia_less_silica_eV": -1.194, "slab_gap_eV": 3.903, "highest_filled_state_shares": {"O": 0.44, "Si": 0.0, "Hf": 0.02, "B": 0.01, "Ag": 0.53}, "lowest_empty_state_shares": {"O": 0.42, "Si": 0.0, "Hf": 0.54, "B": 0.0, "Ag": 0.03}, "threshold_shift_V": -0.351, "largest_force_left_eV_per_angstrom": 0.109, "dopants": {"Ag": {"effective_coordination_number": 4.94, "oxygen_bond_angstrom": 2.501, "share_of_its_oxygens_on_Si": 0.5, "share_of_its_oxygens_on_Hf": 0.75}, "B": {"effective_coordination_number": 3.28, "oxygen_bond_angstrom": 1.401, "share_of_its_oxygens_on_Si": 0.33, "share_of_its_oxygens_on_Hf": 0.56}}, "Si_O_Si_bridges": 42, "oxygens_on_one_Si": 12, "O_O_bonds": 0}, "structure_from_the_learned_potentials": {"cell_angstrom": [10.5, 10.5, 29.0], "elements": "O Si Si Si O O O Si O O O O O O O Si O O Si Si O O Si O O Si O O Si O Si O Si O Si O O O Si O O O O O Si Si O O O Si O O O O Si O O Si O O O O O Si O Si O Si Si Si O O O O O Hf O Hf O O Hf Hf Hf Hf Hf O O O Hf O O O O Hf O Hf O O O O O O O O O O O O O Hf O Hf Hf O Hf Hf O O O O Hf Hf O O O Hf O O Hf O Hf Hf Hf O O O Hf O O O O Hf O O B O O Ag B B O O O B O B O O B O O Ag", "tags": "111010100110101011000100100011101000011111101111011010101000010100111010111121111111212121222221221212221222122122211111211122211122221122122121111111111111111111", "positions_angstrom": [[2.637, 0.09, 12.513], [6.646, 9.704, 10.596], [3.151, 7.042, 13.717], [6.634, 8.382, 7.665], [4.036, 4.14, 17.42], [3.826, 2.789, 8.98], [8.13, 10.034, 11.183], [9.465, 2.589, 8.433], [0.504, 2.255, 7.969], [9.24, 9.024, 13.382], [4.711, 7.0, 13.312], [0.215, 10.23, 7.927], [5.857, 8.662, 11.55], [9.564, 5.928, 6.246], [5.723, 0.559, 10.56], [0.152, 10.073, 6.291], [9.427, 2.84, 12.56], [8.275, 6.649, 10.13], [8.408, 1.641, 5.996], [4.251, 2.934, 7.44], [5.741, 6.997, 7.667], [5.383, 1.889, 15.482], [5.97, 5.375, 7.588], [7.142, 5.053, 6.524], [5.976, 6.064, 11.245], [5.689, 0.572, 6.258], [8.088, 7.968, 7.122], [10.138, 7.206, 8.556], [1.551, 0.743, 11.531], [2.245, 6.539, 12.465], [7.159, 5.481, 10.326], [8.391, 1.663, 7.631], [3.406, 3.061, 10.551], [6.766, 9.087, 9.107], [2.854, 0.858, 6.304], [1.548, 0.157, 5.632], [4.211, 0.313, 5.588], [1.369, 0.274, 10.015], [9.873, 7.018, 10.118], [7.34, 7.232, 13.172], [7.076, 2.083, 11.721], [4.909, 10.383, 13.779], [2.822, 4.575, 10.812], [4.683, 4.481, 7.141], [9.526, 9.578, 11.889], [5.965, 7.257, 12.344], [2.83, 8.594, 14.115], [9.235, 2.305, 10.006], [3.076, 2.492, 6.379], [8.47, 7.834, 14.159], [0.417, 5.889, 10.661], [6.43, 4.784, 9.024], [10.129, 8.369, 10.98], [9.149, 4.119, 8.036], [3.283, 10.152, 13.928], [2.651, 0.53, 7.914], [2.801, 6.19, 15.036], [9.586, 7.378, 7.023], [9.504, 0.503, 5.598], [8.792, 3.213, 5.597], [6.974, 1.133, 5.408], [4.801, 2.66, 11.315], [6.045, 9.573, 6.752], [8.428, 2.856, 11.306], [5.433, 1.809, 7.295], [8.686, 4.574, 6.543], [0.072, 0.325, 12.113], [5.796, 0.366, 15.056], [1.593, 5.314, 11.629], [1.196, 0.878, 8.548], [8.013, 4.372, 11.08], [10.424, 8.464, 6.125], [6.719, 1.019, 17.855], [4.751, 10.082, 19.412], [9.314, 4.572, 18.912], [8.648, 6.248, 16.494], [10.18, 1.28, 21.777], [5.744, 5.575, 17.722], [6.816, 8.827, 18.472], [6.652, 3.663, 17.809], [5.154, 2.315, 17.375], [0.259, 5.835, 19.279], [10.241, 9.116, 19.486], [6.856, 0.225, 19.704], [6.68, 5.059, 23.166], [0.535, 6.373, 17.352], [4.931, 9.011, 23.53], [2.022, 5.1, 18.945], [4.931, 7.643, 22.06], [10.02, 9.973, 16.346], [3.176, 3.809, 21.58], [6.68, 6.527, 21.771], [10.183, 3.808, 21.583], [10.179, 5.058, 23.169], [3.178, 1.28, 21.775], [8.037, 9.895, 16.857], [4.927, 3.762, 23.531], [1.432, 9.008, 23.532], [7.4, 6.516, 18.33], [10.179, 6.528, 21.776], [1.954, 2.471, 19.912], [1.432, 3.761, 23.542], [1.429, 0.951, 23.592], [8.43, 0.954, 23.591], [6.87, 5.64, 16.025], [8.426, 6.206, 23.589], [6.687, 3.807, 21.583], [4.931, 0.952, 23.584], [4.963, 5.388, 19.624], [4.93, 2.393, 22.059], [6.687, 9.056, 21.577], [3.576, 4.051, 19.601], [1.429, 7.643, 22.057], [1.429, 6.204, 23.59], [8.43, 7.645, 22.058], [2.373, 5.512, 16.844], [10.466, 3.135, 14.542], [9.481, 6.68, 14.686], [7.414, 0.361, 15.058], [1.046, 7.579, 19.914], [10.18, 10.305, 23.163], [2.921, 0.796, 19.527], [8.695, 10.307, 19.042], [4.22, 6.964, 17.431], [3.182, 6.528, 21.775], [6.682, 10.308, 23.162], [10.182, 9.057, 21.576], [4.712, 2.304, 19.709], [8.465, 2.947, 18.259], [8.569, 7.748, 20.01], [1.429, 2.396, 22.066], [8.432, 2.397, 22.064], [3.179, 10.304, 23.162], [8.435, 3.762, 23.541], [5.488, 9.764, 16.241], [9.348, 4.256, 16.271], [3.179, 5.057, 23.167], [6.683, 1.279, 21.772], [9.382, 1.557, 17.064], [4.932, 6.205, 23.593], [8.433, 9.011, 23.533], [4.55, 8.923, 17.726], [3.179, 9.056, 21.575], [1.227, 1.044, 16.892], [0.056, 3.841, 15.731], [2.802, 0.479, 15.213], [2.74, 9.546, 17.174], [8.052, 2.544, 14.841], [10.451, 3.471, 13.223], [2.499, 0.421, 16.62], [7.831, 8.263, 15.604], [1.266, 10.307, 19.516], [2.155, 2.234, 11.229], [7.894, 7.776, 18.739], [9.056, 8.089, 17.817], [5.84, 1.768, 11.187], [1.273, 4.027, 16.269], [0.869, 4.291, 12.664], [10.445, 0.715, 16.741], [8.072, 2.06, 19.957], [3.442, 1.236, 17.539], [1.022, 8.279, 15.992]]}, "structure_after_r2SCAN": {"cell_angstrom": [10.5, 10.5, 29.0], "elements": "O Si Si Si O O O Si O O O O O O O Si O O Si Si O O Si O O Si O O Si O Si O Si O Si O O O Si O O O O O Si Si O O O Si O O O O Si O O Si O O O O O Si O Si O Si Si Si O O O O O Hf O Hf O O Hf Hf Hf Hf Hf O O O Hf O O O O Hf O Hf O O O O O O O O O O O O O Hf O Hf Hf O Hf Hf O O O O Hf Hf O O O Hf O O Hf O Hf Hf Hf O O O Hf O O O O Hf O O B O O Ag B B O O O B O B O O B O O Ag", "tags": "111010100110101011000100100011101000011111101111011010101000010100111010111121111111212121222221221212221222122122211111211122211122221122122121111111111111111111", "positions_angstrom": [[2.646, 0.05, 12.5], [6.645, 9.679, 10.604], [3.162, 6.996, 13.707], [6.634, 8.382, 7.665], [4.076, 4.048, 17.378], [3.826, 2.789, 8.98], [8.126, 9.998, 11.209], [9.465, 2.589, 8.433], [0.504, 2.255, 7.969], [9.28, 8.96, 13.378], [4.725, 6.961, 13.313], [0.215, 10.23, 7.927], [5.845, 8.63, 11.538], [9.564, 5.928, 6.246], [5.727, 0.535, 10.574], [0.152, 10.073, 6.291], [9.443, 2.825, 12.54], [8.275, 6.637, 10.126], [8.408, 1.641, 5.996], [4.251, 2.934, 7.44], [5.741, 6.997, 7.667], [5.441, 1.789, 15.452], [5.97, 5.375, 7.588], [7.142, 5.053, 6.524], [5.969, 6.038, 11.233], [5.689, 0.572, 6.258], [8.088, 7.968, 7.122], [10.138, 7.206, 8.556], [1.559, 0.714, 11.53], [2.252, 6.515, 12.454], [7.163, 5.468, 10.325], [8.391, 1.663, 7.631], [3.407, 3.042, 10.554], [6.766, 9.087, 9.107], [2.854, 0.858, 6.304], [1.548, 0.157, 5.632], [4.211, 0.313, 5.588], [1.372, 0.272, 10.009], [9.874, 7.001, 10.115], [7.357, 7.197, 13.13], [7.082, 2.071, 11.714], [4.932, 10.302, 13.752], [2.81, 4.55, 10.806], [4.683, 4.481, 7.141], [9.532, 9.544, 11.892], [5.964, 7.227, 12.33], [2.837, 8.547, 14.094], [9.235, 2.297, 10.001], [3.076, 2.492, 6.379], [8.498, 7.759, 14.124], [0.411, 5.867, 10.658], [6.43, 4.784, 9.024], [10.138, 8.351, 10.969], [9.149, 4.119, 8.036], [3.304, 10.101, 13.906], [2.651, 0.53, 7.914], [2.811, 6.136, 15.021], [9.586, 7.378, 7.023], [9.504, 0.503, 5.598], [8.792, 3.213, 5.597], [6.974, 1.133, 5.408], [4.802, 2.637, 11.313], [6.045, 9.573, 6.752], [8.43, 2.847, 11.302], [5.433, 1.809, 7.295], [8.686, 4.574, 6.543], [0.077, 0.293, 12.105], [5.842, 0.265, 15.022], [1.59, 5.293, 11.624], [1.196, 0.878, 8.548], [8.015, 4.36, 11.078], [10.424, 8.464, 6.125], [6.765, 0.909, 17.818], [4.804, 9.975, 19.365], [9.337, 4.502, 18.901], [8.685, 6.161, 16.456], [10.252, 1.179, 21.726], [5.795, 5.472, 17.687], [6.877, 8.736, 18.441], [6.69, 3.571, 17.789], [5.213, 2.214, 17.343], [0.296, 5.751, 19.256], [10.307, 9.029, 19.432], [6.907, 0.136, 19.675], [6.752, 4.958, 23.114], [0.573, 6.272, 17.317], [5.003, 8.91, 23.479], [2.062, 5.015, 18.931], [5.004, 7.542, 22.008], [10.069, 9.885, 16.352], [3.248, 3.708, 21.528], [6.752, 6.426, 21.72], [10.255, 3.708, 21.532], [10.252, 4.957, 23.117], [3.25, 1.179, 21.723], [8.071, 9.799, 16.836], [4.999, 3.661, 23.479], [1.505, 8.907, 23.48], [7.434, 6.43, 18.284], [10.251, 6.427, 21.724], [2.02, 2.371, 19.866], [1.504, 3.66, 23.491], [1.501, 0.85, 23.541], [8.502, 0.853, 23.54], [6.919, 5.522, 15.985], [8.498, 6.105, 23.538], [6.759, 3.706, 21.531], [5.003, 0.851, 23.533], [5.007, 5.284, 19.588], [5.002, 2.292, 22.008], [6.759, 8.955, 21.525], [3.623, 3.948, 19.548], [1.501, 7.542, 22.006], [1.501, 6.103, 23.538], [8.503, 7.544, 22.006], [2.415, 5.418, 16.827], [10.501, 3.064, 14.518], [9.495, 6.58, 14.624], [7.459, 0.253, 15.019], [1.106, 7.491, 19.863], [10.252, 10.204, 23.112], [2.982, 0.691, 19.488], [8.746, 10.206, 19.034], [4.27, 6.866, 17.399], [3.254, 6.428, 21.724], [6.754, 10.207, 23.11], [10.254, 8.956, 21.524], [4.778, 2.196, 19.663], [8.516, 2.882, 18.224], [8.644, 7.632, 19.957], [1.501, 2.294, 22.015], [8.504, 2.296, 22.013], [3.251, 10.203, 23.11], [8.507, 3.662, 23.49], [5.533, 9.662, 16.203], [9.411, 4.166, 16.272], [3.251, 4.956, 23.115], [6.756, 1.178, 21.721], [9.421, 1.478, 17.039], [5.004, 6.104, 23.541], [8.505, 8.91, 23.482], [4.592, 8.822, 17.683], [3.251, 8.955, 21.523], [1.267, 0.967, 16.888], [0.11, 3.751, 15.716], [2.83, 0.421, 15.194], [2.792, 9.48, 17.164], [8.096, 2.459, 14.84], [10.47, 3.438, 13.209], [2.542, 0.357, 16.604], [7.863, 8.17, 15.571], [1.322, 10.222, 19.543], [2.164, 2.209, 11.237], [7.951, 7.679, 18.696], [9.1, 7.991, 17.763], [5.845, 1.749, 11.186], [1.334, 3.925, 16.241], [0.875, 4.278, 12.668], [10.486, 0.637, 16.728], [8.143, 1.971, 19.905], [3.489, 1.168, 17.5], [1.06, 8.214, 15.933]]}, "run_times": ["melt and quench of 2 cells with the learned potential PET-MAD, 64 runs (162 atoms): 2,825 to 5,617 s each on 4 vCPUs (AMD EPYC, Intel Xeon).", "r²SCAN relaxation, 127 runs (162 atoms): 125 to 1,172 s each on 16 vCPUs (AMD EPYC, Intel Xeon).", "HSE06 single point, 4 runs (162 atoms): 470 to 717 s each on 16 vCPUs (AMD EPYC, Intel Xeon)."]}